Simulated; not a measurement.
{"formula": "Zr5VRu4", "space_group": "P4/mmm", "property": "Mössbauer parameters", "of": {"nucleus": "99Ru"}, "method": {"name": "r²SCAN", "program": "dft", "known_error": "In our tests its isomer shifts missed 11 measured ones by 0.06 mm/s on average, of a range of 1.9."}, "notes": ["The parameters are for atoms at rest. Velocities are for the γ ray of 89.4 keV. The coupling is eQVzz, for the excited level's tabulated quadrupole moment Q of +231 mb (Stone, IAEA, INDC(NDS)-0833, 2021). A site's number counts its element's sites in the structure's order.", "The hyperfine field rests on the calculated magnetic order, leaves out its orbital and dipolar parts, which can be as large, and isn't given as a value. In our tests on two oxides, with parallel spins, it was 0.9 and 2.9 times the measured one.", "The isomer shift is against Ru metal, from the density at the nucleus by a straight line that is fitted to the measured shifts of 11 sites. Four of those are complex ions, which we calculated in salts of our own choice. We haven't compared this nucleus's calculated couplings with measured ones.", "The gradients are those of the magnetic state, whose order, uneven filling of the orbitals or slight distortion can give a site a gradient or an asymmetry that the structure's symmetry forbids.", "The remaining notes are on the crystal's structure and ground state.", "r²SCAN can give a metal moments that are too large, or that the real one lacks, and can choose the wrong order."], "structure": {"cell": {"a": 3.278, "c": 16.468}, "sites": [["Zr", "1a", 0, 0, 0], ["Zr", "2g", 0, 0, 0.1971], ["Zr", "2g", 0, 0, 0.3938], ["V", "1d", 0.5, 0.5, 0.5], ["Ru", "2h", 0.5, 0.5, 0.0989], ["Ru", "2h", 0.5, 0.5, 0.2964]], "relaxed_in": "r²SCAN", "starting_structure": "a calculated one from the Alexandria database"}, "values": {"sites": {"Ru1": {"isomer_shift_mm_per_s": -0.05, "quadrupole_coupling_mm_per_s": -0.08, "Vzz_1e21_V_per_m2": -1.08, "asymmetry": 0, "Vzz_axis": "along c", "contact_hyperfine_field_T": null}, "Ru2": {"isomer_shift_mm_per_s": -0.04, "quadrupole_coupling_mm_per_s": -0.15, "Vzz_1e21_V_per_m2": -1.92, "asymmetry": 0, "Vzz_axis": "along c", "contact_hyperfine_field_T": null}}, "mean_isomer_shift_mm_per_s": -0.05}, "ground_state": {"method": "r²SCAN", "program": "dft", "energy_above_hull_meV_per_atom": 0, "magnetic_order": "antiferromagnetic"}, "notes_on_the_results": {"notes": ["At Ru1 the calculation gives a contact hyperfine field of size 1.4 T.", "At Ru2 the calculation gives a contact hyperfine field of size 9.6 T.", "By Löwdin's projections, Ru1's d orbitals hold 7.43 electrons, and dxy + dx²−y² − (dxz + dyz)/2 − dz² is −0.01, with z along the axis of Vzz; Ru2's d orbitals hold 7.43 electrons, and dxy + dx²−y² − (dxz + dyz)/2 − dz² is +0.02, with z along the axis of Vzz. These counts move charge from anions to cations, so they compare only between sites with like neighbours, and to about 0.03 electron. A positive imbalance makes Vzz more positive, but uneven p orbitals, which aren't counted, often outweigh it."]}, "run_times": {"this_property": ["r²SCAN single point with electric field gradients, 2 runs (20 atoms, spin-polarised): 32 s (588 k-points) and 53 s (256 k-points) on 16 vCPUs.", "r²SCAN single point (20 atoms, 512 k-points, spin-polarised): 1.7 min on 16 vCPUs (Intel Xeon).", "Together these used 49 vCPU-minutes."]}}